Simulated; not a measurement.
{"formula": "BaAl2Si3O4N4", "space_group": "Cmc2_1", "property": "surface energy and band edges", "of": {"face": "(1 1 0)", "termination": "Ba, with N at 0.31 Å beneath it as cut"}, "method": {"name": "r²SCAN on a slab, with HSE06 for the band edges that are marked so", "program": "dft", "known_error": "In our tests on ten faces, ionisation energies were on average 0.4 eV off in HSE06 and 0.8 in r²SCAN, and up to 1.1 and 1.7 too low (MgO), and seven faces' affinities 0.3 and 0.4 eV off on average, and up to 0.9 and 1.2; the surface energy is untested."}, "notes": ["The band edges are the crystal's own, and leave out the face's states in the gap.", "The cut isn't flat, but goes round some atoms.", "The cut breaks 8.6 Ba–O (2.85 to 3.16 Å), 2.9 Al–N (1.85 Å), 2.9 Ba–N (3.12 Å) and 2.9 Si–N (1.76 Å) bonds per nm², besides 2.9 Ba–O (3.37 Å) contacts, for the two new faces together.", "The slab is bare and stoichiometric. A learned potential (PET-OMat) chose its cut and starting positions, from which r²SCAN relaxed it, with its middle held. A reconstruction may have been missed.", "The remaining notes are on the crystal's structure and ground state.", "The gap in r²SCAN is typically 20 to 30% too narrow, by our tests."], "caution": "Some of these results are doubtful; see the notes after them.", "structure": {"cell": {"a": 5.729, "b": 13.524, "c": 9.508}, "sites": [["Ba", "4a", 0, 0.0165, 0], ["Al", "4a", 0, 0.2873, 0.0377], ["Al", "4a", 0, 0.4736, 0.2541], ["Si", "4a", 0, 0.298, 0.4853], ["Si", "8b", 0.2445, 0.3265, 0.7606], ["O", "4a", 0, 0.4068, 0.4104], ["O", "4a", 0, 0.4068, 0.1016], ["O", "8b", 0.2494, 0.0502, 0.2592], ["N", "4a", 0, 0.2081, 0.35], ["N", "4a", 0, 0.2874, 0.8446], ["N", "8b", 0.246, 0.2893, 0.5881]], "relaxed_in": "r²SCAN", "starting_structure": "a calculated one from the Open Quantum Materials Database", "slab": {"atoms": 84, "thickness_A": 15.8, "surface_cell": {"a": 7.34, "b": 9.51, "gamma": 90.0}}}, "values": {"surface_energy_J_per_m2": 1.56, "ionisation_energy_eV": 4.84, "electron_affinity_eV": 0.81, "ionisation_energy_hse06_eV": 5.44, "electron_affinity_hse06_eV": 0.49, "gap_at_face_eV": 3.05, "filled_surface_states_above_valence_top_eV": 0.29, "empty_surface_states_below_conduction_bottom_eV": 0.69, "tensile_surface_stress_averaged_over_directions_N_per_m": -0.7, "outer_atoms_move_out_from_slab_middle_A": {"Ba": -0.57}}, "ground_state": {"method": "r²SCAN", "program": "dft", "energy_above_hull_meV_per_atom": 0, "magnetic_order": "none"}, "notes_on_the_results": {"notes": ["The surface stress isn't converged with thickness: a thinner slab gives -0.5 N/m."]}, "run_times": {"this_property": ["The learned potential PET-OMat, first guess at the structure, which DFT may not use (28 atoms): 23 s on 4 vCPUs (Intel Xeon).", "The learned potential PET-OMat, screening and relaxations of candidate slabs, 4 runs: from 3.4 min (at most 128 atoms, 1 face) to 14 min (at most 128 atoms, 12 faces) on 16 vCPUs, summing to 32 min.", "r²SCAN relaxation in a fixed cell, 7 runs (cell with vacuum): from 41 s (56 atoms, 6 k-points, 6 steps) to 13 min (168 atoms, 12 k-points, 7 steps) on 16 vCPUs (Intel Xeon), summing to 27 min.", "r²SCAN single point, 16 runs: from 14 s (56 atoms, 20 k-points) to 12 min (168 atoms, 25 k-points, cell with vacuum) on 16 vCPUs, summing to 43 min.", "r²SCAN single point, 3 runs (28 atoms): from 13 s (45 k-points) to 15 s (42 k-points) on 4 vCPUs (AMD EPYC), summing to 43 s.", "r²SCAN single point with band energies, 3 runs (cell with vacuum): from 46 s (84 atoms, 9 k-points, bands at 14 k-points) to 22 min (168 atoms, 25 k-points, bands at 14 k-points) on 16 vCPUs, summing to 26 min.", "r²SCAN single point with band energies, 2 runs (28 atoms, bands at 1 k-point): 10 s (32 k-points) and 11 s (24 k-points) on 4 vCPUs (AMD EPYC).", "HSE06 single point with band energies (28 atoms, 24 k-points, bands at 1 k-point): 31 s on 16 vCPUs (Intel Xeon).", "HSE06 single point, 3 runs (4 k-points, cell with vacuum): from 95 s (56 atoms) to 6.8 min (112 atoms) on 16 vCPUs (Intel Xeon), summing to 12 min.", "Together these used 38 vCPU-hours.", "These runs were for 4 cuts of its faces together."]}}